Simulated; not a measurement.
{"formula": "PdSe2", "space_group": "Pa-3", "property": "the optical frequencies, with the atoms that move in each", "method": {"name": "lattice dynamics at Γ, starting from the crystal as relaxed in LDA", "program": "our DFT code", "run_in": "LDA", "as_run": ["Our DFT code calculated the vibrations at Γ by perturbation theory in LDA, for the relaxed crystal."], "in_general": "The harmonic frequencies at the zone centre of the primitive cell are calculated in the ground state's own method and magnetic order, for a metal or an insulator. They leave out the longitudinal shift, anharmonicity and the rest of the zone, so they can't show that a crystal is stable. Against 15 or more crystals' measurements, r²SCAN's and HSE06's highest frequency was typically 2 or 3% off, more if soft. Our DFT code gives the force constants, or VASP the forces on displaced atoms, from which our own scripts take them. The scripts impose the crystal's symmetry and the acoustic sum rule, and find the modes."}, "notes": ["Our DFT code calculated the vibrations at Γ by perturbation theory in LDA, for the relaxed crystal."], "structure": {"cell": {"a": 6.094}, "sites": [["Pd", "4a", 0, 0, 0], ["Se", "8c", 0.3827, 0.3827, 0.3827]], "relaxed_in": "LDA", "starting_structure": "a measured one from the Crystallography Open Database"}, "values": {"lowest_optical_vibration_at_Γ_in_cm⁻¹": 64, "highest_vibration_at_Γ_without_the_longitudinal_shift_in_cm⁻¹": 195}, "notes_on_the_results": {"notes": ["Optical vibrations at Γ in cm⁻¹, each with the element that has the largest share of its kinetic energy: 64 (×3, 70% Se), 77 (×2, 54% Pd), 80 (×3, 68% Pd), 80 (75% Se), 116 (100% Se), 137 (×3, 100% Se), 147 (×2, 100% Se), 154 (75% Pd), 157 (×3, 79% Pd), 169 (×3, 50% Pd), 172 (×3, 100% Se), 185 (×3, 100% Se), 189 (×2, 54% Se), 195 (×3, 69% Se).", "Each element's frequency in cm⁻¹, if one of its atoms moved in every primitive cell, all in step, with the other atoms held, as a root mean square over sites and directions: Pd 133 and Se 146. The root mean square of all the frequencies at Γ, with the three acoustic ones as zero, is 142 cm⁻¹."]}, "run_times": {"this_calculation": ["Our DFT code, LDA DFPT Γ-point phonons with their ground state (12 atoms, 392 k-points): 9.5 min on 16 vCPUs (AMD EPYC)."]}}